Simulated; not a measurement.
{"formula": "NbRhIrZn", "space_group": "F-43m", "property": "plasma frequency and Fermi velocity", "method": {"name": "r²SCAN", "program": "Our DFT code and BoltzTraP2 26.3.1", "known_error": "In our tests on 28 metals, its plasma frequencies missed the measured ones by 13% in the median and were mostly too high, most of all in the magnets Fe and FeSn, at 1.7 and 2.6 times the measured."}, "notes": ["BoltzTraP2 interpolated the bands from 752 irreducible k-points. The sums over the Fermi surface are at 300 K, without spin–orbit coupling. The plasma frequency is Drude's, unscreened. All electrons are taken to have one mean free path λ, which isn't calculated. Correlations that make electrons heavier are left out.", "These are the figures of the magnetic order that is given, and can change much with that order.", "The remaining notes are on the crystal's structure and ground state.", "The magnetic orders were compared without spin–orbit coupling, which is strong on Rh, and can change which is lowest."], "caution": "The crystal's structure or ground state is in some doubt; see the notes after the results.", "values": {"plasma_frequency_eV": 3.44, "rms_fermi_velocity_1e5_m_per_s": 3.25, "resistivity_times_mean_free_path_1e-16_ohm_m2": 15.0, "spin_polarisation_of_current_percent": 46}, "structure": {"cell": {"a": 6.195}, "sites": [["Nb", "4a", 0, 0, 0], ["Rh", "4c", 0.25, 0.25, 0.25], ["Ir", "4d", 0.75, 0.75, 0.75], ["Zn", "4b", 0.5, 0.5, 0.5]], "relaxed_in": "r²SCAN", "starting_structure": "a calculated one from the Alexandria database"}, "ground_state": {"method": "r²SCAN", "program": "our DFT code", "energy_above_hull_meV_per_atom": 72, "magnetic_order": "ferromagnetic"}, "repeats": [{"of": "a sum over the Fermi surface", "report": ["Fermi surface at 300 K, on the structure that our DFT code relaxed, by BoltzTraP2 on VASP's bands in r²SCAN without spin–orbit coupling.", "The plasma frequency is 3.42 eV in all directions. The root-mean-square velocity is 3.27 × 10⁵ m/s.", "With one mean free path for all electrons, the resistivity times that path is 15.2 × 10⁻¹⁶ Ω m² in all directions.", "The mean plasma frequency is 2.93 eV for the majority spin and 1.76 eV for the minority spin, which add in squares. In this sum the two have 0.30 and 0.32 states per eV and atom, with root-mean-square velocities of 4.01 and 2.35 × 10⁵ m/s. With one relaxation time, the current's spin polarisation is 47%, in favour of the majority spin.", "Each run chooses its own uniform k-mesh, which here has 27,000 points, so part of any difference from another run may be the mesh's."], "run_times": {"this_calculation": ["BoltzTraP2, band interpolation and Boltzmann transport, 4 runs (4 atoms, 10 bands): from 9 s (286 irreducible k-points) to 16 s (120 irreducible k-points) on 4 vCPUs (AMD EPYC), summing to 52 s."]}}], "notes_on_the_results": {"notes": ["The mean plasma frequency is 2.93 eV for the majority spin and 1.80 eV for the minority spin, which add in squares. In these sums the two spins have 0.30 and 0.33 states per eV and atom, with root-mean-square velocities of 4.01 and 2.35 × 10⁵ m/s. With one relaxation time, the current's spin polarisation is 46%, in favour of the majority spin.", "The remaining notes are on the crystal's structure and ground state.", "DFT often gives a metal weak moments that the real one lacks, so this one's may not be real."]}, "run_times": {"this_property": ["Our DFT code, r²SCAN single point with band energies, 3 runs (4 atoms, 16×16×16 k-mesh, spin-polarised): from 28 s (bands at 120 k-points) to 60 s (bands at 56 k-points) on 4 vCPUs (Intel Xeon), summing to 2.2 min.", "Our DFT code, r²SCAN single point with band energies, 4 runs (4 atoms, 16×16×16 k-mesh, spin-polarised): from 18 s (bands at 752 k-points) to 23 s (bands at 320 k-points) on 16 vCPUs (Intel Xeon), summing to 82 s.", "BoltzTraP2, band interpolation and Boltzmann transport, 4 runs (4 atoms, 10 bands): from 11 s (286 irreducible k-points) to 18 s (752 irreducible k-points) on 4 vCPUs (AMD EPYC), summing to 57 s.", "Together these used 34 vCPU-minutes."]}}